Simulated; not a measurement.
{"formula": "C10H10N2S6", "space_group": "P-1", "property": "effective masses", "method": {"name": "r²SCAN+rVV10 without spin–orbit coupling or phonons, as the bare bands' conductivity masses, averaged over each edge's carriers at 300 K", "program": "The DFT code and BoltzTraP2 26.3.1", "known_error": "We have no test on crystals of molecules, whose masses depend strongly on the functional, and whose real carriers often hop as small polarons."}, "notes": ["A carrier's mass is the harmonic mean over directions.", "The distance to the next band is the least at one k-point, among the states within 0.1 eV of the edge.", "Coordinates of k are in the reciprocal axes of the conventional cell."], "caution": "The crystal's structure or ground state is in some doubt; see the notes after the results.", "values": {"electron_mass_mₑ": 1.9, "electron_masses_by_direction_mₑ": {"at 3° from b": 0.76, "at 15° from the normal to the ab plane": 4.6, "at 14° from a": 26}, "electron_density_of_states_mass_mₑ": 3.7, "effective_density_of_conduction_states_at_300_K_per_cm3": 1.8e+20, "conduction_bottom_at": "near k = (0.35, 0, 0.33)", "distance_to_the_next_conduction_band_eV": 0.04, "hole_mass_mₑ": 2.5, "hole_masses_by_direction_mₑ": {"at 8° from a": 1.3, "at 9° from [1−11]": 3.6, "at 26° from [011]": 7.4}, "hole_density_of_states_mass_mₑ": 2.5, "effective_density_of_valence_states_at_300_K_per_cm3": 9.8e+19, "valence_top_at": "Γ", "distance_to_the_next_valence_band_eV": 0.07}, "structure": {"cell": {"a": 7.377, "b": 8.021, "c": 12.439, "alpha": 108.99, "beta": 102.48, "gamma": 90.94}, "sites": [["C", "2i", 0.0056, 0.0082, 0.0575], ["C", "2i", 0.0489, 0.095, 0.2746], ["C", "2i", 0.05, 0.1327, 0.904], ["C", "2i", 0.0589, 0.1972, 0.7217], ["C", "2i", 0.1065, 0.6972, 0.2969], ["C", "2i", 0.3332, 0.6, 0.6561], ["C", "2i", 0.4148, 0.791, 0.8655], ["C", "2i", 0.4398, 0.9206, 0.7265], ["C", "2i", 0.4835, 0.9708, 0.9399], ["C", "2i", 0.4977, 0.4905, 0.6425], ["H", "2i", 0.0819, 0.6155, 0.3485], ["H", "2i", 0.0849, 0.114, 0.6388], ["H", "2i", 0.1273, 0.6099, 0.2135], ["H", "2i", 0.1848, 0.2831, 0.7747], ["H", "2i", 0.2333, 0.7852, 0.3447], ["H", "2i", 0.2253, 0.5353, 0.6806], ["H", "2i", 0.2721, 0.6284, 0.5768], ["H", "2i", 0.3965, 0.4428, 0.3827], ["H", "2i", 0.4517, 0.3619, 0.5747], ["H", "2i", 0.4399, 0.5316, 0.276], ["N", "2i", 0.0234, 0.077, 0.7838], ["N", "2i", 0.3918, 0.772, 0.7493], ["S", "2i", 0.0881, 0.2003, 0.1767], ["S", "2i", 0.097, 0.1997, 0.4163], ["S", "2i", 0.1366, 0.3337, 0.9919], ["S", "2i", 0.3682, 0.629, 0.9131], ["S", "2i", 0.4274, 0.9406, 0.5984], ["S", "2i", 0.4815, 0.899, 0.1432]], "relaxed_in": "r²SCAN+rVV10", "starting_structure": "a measured one from the Crystallography Open Database"}, "ground_state": {"method": "r²SCAN+rVV10", "program": "dft", "energy_above_hull_meV_per_atom": 194, "magnetic_order": "none"}, "notes_on_the_results": {"notes": ["The remaining notes are on the crystal's structure and ground state.", "In our tests on crystals of molecules, so narrow a gap in r²SCAN+rVV10 was typically 25 to 40% narrower than HSE06's, which may itself be too narrow."]}, "run_times": {"this_property": ["r²SCAN+rVV10 single point with band energies, 6 runs (56 atoms, 48 k-points): from 20 s (bands at 1 k-point) to 96 s (bands at 297 k-points) on 16 vCPUs, summing to 5.9 min.", "BoltzTraP2, band interpolation and Boltzmann transport (56 atoms, 7 bands, 573 irreducible k-points): 5 s on 4 vCPUs (AMD EPYC).", "Together these used 94 vCPU-minutes."]}}